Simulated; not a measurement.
{"material": "amorphous SiO₂/largely crystalline HfO₂ with an oxide layer of 50% Lu and 50% Nb", "family": "dipole layers between amorphous silica and largely crystalline hafnia", "design": {"dopant": "Nb", "codopant": "Lu", "share": 50}, "added_cations_1e14_per_cm2": {"Lu": 3.63, "Nb": 3.63}, "method": "Learned potentials made this structure. NEP89 quenched the two films, and PET-MAD relaxed them, and then, with every mass set to 25 u, melted the middle of the stack at 5000 K, held it at 3200 K for 4.5 ps, cooled it to 1400 K in 9 ps and then to 100 K, and relaxed it. r²SCAN at 500 eV (PAW, Γ point, dipole correction) then relaxed it for up to 12 steps, towards 0.12 eV/Å. Atoms tagged 0 stayed where the potentials put them, and those tagged 2 moved as one body. The undoped stacks' and crystalline oxides' values were calculated beforehand in the DFT code, with the same PAW files. A threshold shift is the vacuum step of a blank, which is the same stack with a layer of HfO₂, less this stack's.", "check_against_measurements": "This method missed its check: for six elements, differences between mean shifts were 0.32 V off, where 0.25 was allowed and predicting no change gives 0.44. That supports a large change's direction, and not its size. The other quantities are unchecked. No measured shift was compared for Lu. No measured shift was compared for Nb.", "limits": "There is no silicon channel, gate metal or fixed charge, and the layer was put at the interface by hand. The potentials have no explicit long-range electrostatics. PET-MAD's energies favour large dipoles more than r²SCAN's do, so it probably exaggerates differences between layers. The slab's free faces can set its gap. The melt's height is fixed by an assumed volume for each oxide, which the added thickness mostly repeats.", "note": "This is one small glass. Its step scatters from glass to glass by 0.6 to 1.2 V, depending on the layer, so only the mean of many is a prediction. A state's shares are as the DFT code divides it among the atoms, and another division would give other shares.", "zero_of_the_shifts": "The blank only adds HfO₂ to HfO₂, which should shift nothing, yet its vacuum step lies 0.26 ± 0.05 V from that of the stack with no layer, for an unknown cause. So the zero of these shifts is unsure by about that much, and those from the blank were mostly more negative than the measured ones.", "threshold_shift_of_all_cells_V": {"mean": 0.104, "standard_error": 0.074, "cells": 128, "mean_from_the_stack_with_no_layer": 0.369}, "r2SCAN": {"vacuum_step_hafnia_less_silica_eV": -1.819, "slab_gap_eV": 3.558, "highest_filled_state_shares": {"O": 0.86, "Si": 0.01, "Hf": 0.01, "Lu": 0.11, "Nb": 0.01}, "lowest_empty_state_shares": {"O": 0.35, "Si": 0.01, "Hf": 0.04, "Lu": 0.01, "Nb": 0.6}, "threshold_shift_V": 0.903, "largest_force_left_eV_per_angstrom": 0.118, "dopants": {"Lu": {"effective_coordination_number": 5.51, "oxygen_bond_angstrom": 2.207, "share_of_its_oxygens_on_Si": 0.35, "share_of_its_oxygens_on_Hf": 0.55}, "Nb": {"effective_coordination_number": 4.19, "oxygen_bond_angstrom": 1.877, "share_of_its_oxygens_on_Si": 0.35, "share_of_its_oxygens_on_Hf": 0.35}}, "Si_O_Si_bridges": 42, "oxygens_on_one_Si": 12, "O_O_bonds": 0}, "structure_from_the_learned_potentials": {"cell_angstrom": [10.5, 10.5, 30.0], "elements": "O O O O O O O O O O Si O O Si O Si O Si Si Si O O Si O Si Si O O O O O O O O O Si Si Si Si O O O O Si Si Si Si O O O O O O Si O Si Si Si O Si Si O O O Si O O O O O O O O O Hf O O Hf O O O O Hf Hf O Hf Hf O O O O O O O Hf Hf Hf O O O Hf O O O O Hf O O O O O Hf Hf O O O O Hf O O O Hf Hf O O Hf Hf O O O Hf O Hf O O Hf Hf O Hf O Hf O O O O Lu O Nb O O Lu O O O O O Nb O Lu O O O O O Nb O Lu Nb", "tags": "111111010110011001101100110001111110100000001100101011010100010101000000212212122222111121121111122112211112221212222211212122112222211111212211111111111111111111111111", "positions_angstrom": [[2.162, 7.157, 12.352], [1.842, 0.015, 12.906], [10.133, 0.045, 11.264], [7.53, 4.712, 10.233], [1.91, 4.726, 11.187], [7.684, 5.521, 16.018], [4.453, 9.65, 7.013], [7.071, 10.492, 13.929], [8.537, 1.467, 6.565], [9.096, 6.684, 11.181], [2.874, 5.789, 11.922], [7.376, 3.233, 5.252], [0.946, 4.693, 7.254], [3.889, 4.988, 14.823], [5.997, 10.478, 10.816], [6.876, 3.673, 9.175], [5.668, 2.308, 6.777], [5.494, 10.206, 14.209], [1.026, 3.516, 10.647], [7.638, 4.477, 6.293], [4.514, 0.977, 14.351], [6.951, 2.125, 9.681], [7.037, 1.801, 6.037], [3.736, 7.984, 9.072], [1.17, 0.682, 11.62], [0.09, 10.332, 9.701], [4.227, 7.091, 6.666], [0.634, 2.072, 6.845], [2.06, 8.692, 7.147], [9.556, 8.777, 13.217], [3.471, 5.092, 13.276], [4.046, 5.926, 10.774], [0.047, 4.739, 14.838], [10.004, 4.093, 10.676], [8.709, 6.385, 13.717], [10.15, 5.696, 7.277], [8.664, 7.461, 12.546], [1.544, 3.213, 7.583], [5.978, 0.838, 9.424], [6.539, 0.26, 5.66], [0.088, 8.867, 8.979], [5.784, 6.479, 8.642], [7.687, 3.846, 7.791], [4.573, 2.698, 7.903], [6.031, 9.094, 11.672], [4.761, 6.98, 9.806], [0.469, 8.68, 7.397], [9.09, 5.178, 6.152], [5.636, 7.889, 10.753], [5.279, 3.87, 8.817], [5.035, 9.286, 12.95], [10.352, 9.984, 6.621], [1.151, 2.292, 11.695], [8.456, 9.622, 14.26], [9.738, 0.863, 8.752], [8.724, 1.402, 15.932], [5.798, 6.813, 7.035], [9.051, 5.329, 10.254], [4.536, 1.378, 8.859], [9.944, 0.983, 7.151], [3.575, 8.362, 7.483], [7.413, 8.467, 12.277], [6.461, 5.6, 6.206], [1.564, 2.15, 14.875], [6.073, 9.755, 6.876], [3.149, 7.723, 17.603], [9.519, 5.755, 8.771], [6.605, 8.215, 6.724], [3.15, 3.108, 7.242], [6.627, 10.364, 8.292], [1.504, 2.949, 9.171], [10.481, 7.232, 6.88], [4.672, 1.363, 22.931], [8.117, 2.656, 15.045], [1.169, 8.084, 24.32], [1.167, 9.338, 22.737], [7.394, 10.18, 19.025], [6.418, 5.499, 23.22], [2.846, 4.582, 15.935], [1.172, 6.612, 22.933], [6.418, 4.124, 24.69], [8.165, 9.34, 22.738], [9.919, 5.501, 23.22], [4.671, 2.832, 24.322], [4.601, 2.686, 18.86], [1.2, 3.812, 20.592], [10.158, 1.252, 18.803], [10.122, 2.567, 20.719], [8.168, 6.615, 22.93], [9.906, 10.127, 20.804], [1.342, 5.175, 19.046], [1.172, 4.086, 22.74], [6.131, 8.017, 20.581], [6.39, 0.028, 21.218], [2.83, 6.482, 19.419], [1.333, 9.274, 20.568], [3.055, 1.407, 19.096], [2.921, 1.685, 24.748], [2.918, 4.126, 24.699], [8.36, 2.132, 19.124], [8.314, 3.624, 20.602], [9.914, 1.686, 24.748], [2.921, 6.936, 24.748], [4.681, 5.59, 19.148], [2.948, 2.754, 20.727], [6.608, 6.398, 19.486], [1.524, 10.399, 18.937], [6.418, 9.376, 24.696], [8.169, 1.368, 22.922], [4.669, 6.614, 22.929], [2.93, 0.097, 21.058], [9.916, 0.25, 23.221], [4.705, 3.899, 20.529], [6.418, 6.933, 24.747], [9.919, 6.936, 24.746], [4.675, 9.339, 22.735], [4.666, 4.087, 22.739], [2.918, 0.25, 23.22], [0.907, 7.692, 19.313], [6.389, 5.243, 21.115], [1.168, 1.362, 22.937], [4.722, 9.472, 20.648], [4.67, 8.084, 24.32], [8.402, 7.596, 19.555], [2.919, 9.377, 24.689], [8.169, 2.834, 24.316], [6.444, 1.562, 18.678], [2.92, 5.298, 21.088], [8.169, 4.092, 22.734], [6.424, 1.683, 24.745], [8.168, 8.084, 24.321], [9.917, 4.127, 24.692], [6.421, 0.247, 23.22], [10.081, 5.028, 17.222], [9.972, 5.191, 20.964], [9.905, 6.127, 18.89], [7.959, 9.259, 20.634], [3.137, 8.102, 20.546], [1.169, 2.836, 24.325], [6.134, 7.551, 17.681], [2.92, 5.498, 23.225], [9.914, 9.377, 24.693], [9.589, 7.404, 17.294], [3.056, 1.265, 16.974], [5.166, 9.364, 15.616], [0.896, 8.701, 17.155], [8.021, 8.514, 15.315], [9.641, 6.132, 15.496], [6.562, 3.217, 17.384], [0.555, 7.438, 15.284], [1.027, 3.615, 16.433], [8.106, 5.037, 19.135], [4.485, 6.516, 15.275], [1.273, 2.541, 18.706], [2.035, 9.604, 15.45], [9.861, 10.032, 17.742], [6.9, 3.904, 15.768], [6.431, 2.752, 20.518], [1.287, 8.553, 13.594], [4.729, 0.12, 18.994], [9.396, 0.294, 14.908], [7.491, 0.744, 16.775], [5.26, 4.091, 14.854], [9.916, 2.018, 16.869], [2.744, 0.866, 15.211], [1.655, 0.232, 10.084], [8.048, 8.989, 17.361], [4.69, 7.81, 16.548]]}, "structure_after_r2SCAN": {"cell_angstrom": [10.5, 10.5, 30.0], "elements": "O O O O O O O O O O Si O O Si O Si O Si Si Si O O Si O Si Si O O O O O O O O O Si Si Si Si O O O O Si Si Si Si O O O O O O Si O Si Si Si O Si Si O O O Si O O O O O O O O O Hf O O Hf O O O O Hf Hf O Hf Hf O O O O O O O Hf Hf Hf O O O Hf O O O O Hf O O O O O Hf Hf O O O O Hf O O O Hf Hf O O Hf Hf O O O Hf O Hf O O Hf Hf O Hf O Hf O O O O Lu O Nb O O Lu O O O O O Nb O Lu O O O O O Nb O Lu Nb", "tags": "111111010110011001101100110001111110100000001100101011010100010101000000212212122222111121121111122112211112221212222211212122112222211111212211111111111111111111111111", "positions_angstrom": [[2.285, 7.172, 12.267], [2.028, 0.045, 12.791], [10.23, 0.058, 11.262], [7.53, 4.705, 10.237], [1.893, 4.764, 11.159], [7.948, 5.45, 15.913], [4.453, 9.65, 7.013], [7.211, 10.548, 13.761], [8.537, 1.467, 6.565], [9.14, 6.654, 11.134], [2.933, 5.765, 11.869], [7.376, 3.233, 5.252], [0.946, 4.693, 7.254], [4.112, 4.991, 14.704], [6.039, 10.462, 10.805], [6.876, 3.673, 9.175], [5.668, 2.308, 6.777], [5.652, 10.252, 14.113], [1.035, 3.529, 10.636], [7.638, 4.477, 6.293], [4.688, 1.038, 14.21], [6.951, 2.125, 9.677], [7.037, 1.801, 6.037], [3.736, 7.984, 9.072], [1.272, 0.712, 11.549], [0.123, 10.343, 9.681], [4.227, 7.091, 6.666], [0.634, 2.072, 6.845], [2.06, 8.692, 7.147], [9.662, 8.74, 13.078], [3.556, 5.063, 13.2], [4.086, 5.872, 10.714], [0.335, 4.667, 14.67], [9.998, 4.053, 10.659], [8.852, 6.348, 13.661], [10.15, 5.696, 7.277], [8.748, 7.426, 12.497], [1.544, 3.213, 7.583], [5.978, 0.838, 9.424], [6.539, 0.26, 5.66], [0.088, 8.867, 8.979], [5.784, 6.479, 8.642], [7.687, 3.846, 7.791], [4.573, 2.698, 7.903], [6.097, 9.069, 11.64], [4.768, 6.979, 9.793], [0.469, 8.68, 7.397], [9.09, 5.178, 6.152], [5.652, 7.866, 10.75], [5.279, 3.87, 8.817], [5.133, 9.266, 12.935], [10.352, 9.984, 6.621], [1.207, 2.309, 11.675], [8.569, 9.63, 14.078], [9.738, 0.863, 8.752], [8.959, 1.377, 15.747], [5.798, 6.813, 7.035], [9.057, 5.294, 10.236], [4.536, 1.378, 8.859], [9.944, 0.983, 7.151], [3.575, 8.362, 7.483], [7.482, 8.424, 12.24], [6.461, 5.6, 6.206], [1.748, 2.158, 14.648], [6.073, 9.755, 6.876], [3.416, 7.658, 17.419], [9.519, 5.755, 8.771], [6.605, 8.215, 6.724], [3.15, 3.108, 7.242], [6.627, 10.364, 8.292], [1.504, 2.949, 9.171], [10.481, 7.232, 6.88], [4.956, 1.253, 22.721], [8.364, 2.636, 14.868], [1.454, 7.974, 24.11], [1.451, 9.228, 22.527], [7.662, 10.084, 18.828], [6.702, 5.389, 23.01], [3.117, 4.598, 15.871], [1.456, 6.502, 22.723], [6.702, 4.015, 24.48], [8.45, 9.23, 22.528], [10.203, 5.391, 23.01], [4.955, 2.722, 24.112], [4.864, 2.596, 18.644], [1.468, 3.708, 20.385], [10.409, 1.146, 18.605], [10.378, 2.482, 20.544], [8.453, 6.505, 22.72], [10.189, 10.031, 20.607], [1.624, 5.075, 18.838], [1.457, 3.976, 22.53], [6.401, 7.927, 20.357], [6.665, -0.066, 21.011], [3.105, 6.379, 19.205], [1.626, 9.177, 20.356], [3.318, 1.326, 18.869], [3.205, 1.575, 24.538], [3.203, 4.016, 24.489], [8.625, 2.037, 18.934], [8.571, 3.526, 20.398], [10.199, 1.576, 24.538], [3.205, 6.826, 24.538], [4.957, 5.489, 18.947], [3.221, 2.658, 20.518], [6.878, 6.306, 19.28], [1.808, 10.293, 18.729], [6.703, 9.266, 24.486], [8.454, 1.258, 22.712], [4.954, 6.504, 22.719], [3.216, -0.002, 20.856], [10.201, 0.14, 23.011], [4.973, 3.802, 20.31], [6.702, 6.824, 24.537], [10.203, 6.826, 24.536], [4.96, 9.229, 22.525], [4.951, 3.977, 22.529], [3.203, 0.14, 23.01], [1.175, 7.589, 19.132], [6.67, 5.143, 20.908], [1.452, 1.253, 22.727], [5.004, 9.388, 20.432], [4.955, 7.974, 24.11], [8.684, 7.493, 19.376], [3.204, 9.267, 24.479], [8.453, 2.724, 24.106], [6.715, 1.477, 18.456], [3.194, 5.205, 20.881], [8.454, 3.982, 22.524], [6.708, 1.573, 24.535], [8.453, 7.974, 24.111], [10.202, 4.018, 24.482], [6.706, 0.137, 23.01], [10.345, 4.93, 17.055], [10.257, 5.104, 20.767], [10.172, 6.032, 18.711], [8.235, 9.163, 20.424], [3.426, 8.011, 20.31], [1.453, 2.726, 24.114], [6.39, 7.476, 17.492], [3.204, 5.388, 23.015], [10.198, 9.267, 24.483], [9.837, 7.31, 17.108], [3.196, 1.282, 16.755], [5.343, 9.444, 15.54], [1.17, 8.608, 16.983], [8.094, 8.545, 15.138], [9.91, 6.028, 15.348], [6.805, 3.145, 17.184], [0.772, 7.386, 15.109], [1.321, 3.533, 16.297], [8.379, 4.944, 18.942], [4.726, 6.533, 15.088], [1.515, 2.45, 18.546], [2.226, 9.578, 15.29], [10.128, 9.943, 17.541], [7.13, 3.872, 15.582], [6.691, 2.657, 20.307], [1.394, 8.58, 13.453], [4.989, 0.022, 18.766], [9.573, 0.26, 14.7], [7.746, 0.705, 16.608], [5.484, 4.1, 14.673], [10.173, 1.939, 16.686], [2.896, 0.855, 14.983], [1.697, 0.263, 9.999], [8.313, 8.894, 17.176], [4.952, 7.812, 16.373]]}, "run_times": ["melt and quench of 2 cells with the learned potential PET-MAD, 64 runs (168 atoms): 2,389 to 7,216 s each on 4 vCPUs (AMD EPYC, Intel Xeon).", "r²SCAN relaxation, 128 runs (168 atoms): 129 to 948 s each on 16 vCPUs (AMD EPYC, Intel Xeon).", "HSE06 single point, 4 runs (168 atoms): 418 to 875 s each on 16 vCPUs (AMD EPYC, Intel Xeon)."]}